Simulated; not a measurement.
{"formula": "Mg3Pt2Ga", "space_group": "Ibam", "property": "electric field gradients and quadrupole couplings", "method": {"name": "r²SCAN", "program": "dft", "known_error": "These runs use's own PAW data, which differ from the ground state's."}, "notes": ["The gradients are for atoms at rest. Vzz is the tensor's principal value of largest size. A coupling is the size of eQVzz/h, for the isotope's tabulated quadrupole moment Q (Stone, IAEA, INDC(NDS)-0833, 2021). A site's number counts its element's sites in the structure's order.", "Spin–orbit coupling is left out, which can move the gradients at and beside Pt. In our tests it moved some heavy elements' by next to nothing, and Bi's in Bi₂Se₃ by over half.", "We haven't compared a gradient at Pt with measurement, so the known error doesn't cover it."], "caution": "Some of these results are doubtful; see the notes after them.", "values": {"sites": {"Mg1": {"Vzz_1e21_V_per_m2": 0.53, "asymmetry": 0.78, "isotope": "25Mg", "quadrupole_coupling_size_MHz": 2.54, "highest_NQR_line_MHz": 0.696}, "Mg2": {"Vzz_1e21_V_per_m2": -0.58, "asymmetry": 0.78, "isotope": "25Mg", "quadrupole_coupling_size_MHz": 2.78, "highest_NQR_line_MHz": 0.762}, "Pt": {"Vzz_1e21_V_per_m2": -9.38, "asymmetry": 0.38, "Vzz_axis": "at 34° to its shortest bond (to Ga)"}, "Ga": {"Vzz_1e21_V_per_m2": -2.65, "asymmetry": 0.32, "isotope": "69Ga", "quadrupole_coupling_size_MHz": 10.9, "highest_NQR_line_MHz": 5.57}}}, "structure": {"cell": {"a": 5.527, "b": 14.067, "c": 5.523}, "sites": [["Mg", "4a", 0, 0, 0.25], ["Mg", "8j", 0.2108, 0.1849, 0], ["Pt", "8j", 0.2232, 0.3779, 0], ["Ga", "4b", 0.5, 0, 0.25]], "relaxed_in": "r²SCAN", "starting_structure": "a calculated one from the Alexandria database"}, "ground_state": {"method": "r²SCAN", "program": "dft", "energy_above_hull_meV_per_atom": 103, "magnetic_order": "none"}, "notes_on_the_results": {"notes": ["At Pt, a coarser mesh of k-points changes the gradient by 22%.", "By Löwdin's projections in the DFT code, Pt's d orbitals hold 9.38 electrons, and dxy + dx²−y² − (dxz + dyz)/2 − dz² is +0.07, with z along the axis of Vzz. These counts move charge from anions to cations, so they compare only between sites with like neighbours, and to about 0.03 electron. A positive imbalance makes Vzz more positive, but uneven p orbitals, which aren't counted, often outweigh it.", "The gradient at Pt is what is left of large parts that cancel.", "At Mg1, Mg2 and Ga, a coarser mesh of k-points may change the gradient by up to a quarter, or by 0.04 × 10²¹ V/m² where it is small.", "The remaining notes are on the crystal's structure and ground state.", "Another structure of this formula, one built by analogy with a form of Mg₃Pt₂Al, in space group Fd-3m, lies 95 meV per atom below the crystal."]}, "run_times": {"this_property": ["r²SCAN single point with electric field gradients (12 atoms, 864 k-points): 54 s on 4 vCPUs (Intel Xeon).", "r²SCAN single point with electric field gradients on a coarser k-mesh as a check (12 atoms, 400 k-points): 24 s on 4 vCPUs (Intel Xeon).", "r²SCAN single point (12 atoms, 400 k-points): 85 s on 4 vCPUs (Intel Xeon).", "Together these used 11 vCPU-minutes."]}}